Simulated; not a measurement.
{"formula": "Y2GeS5", "space_group": "P2_1/c", "property": "spin–orbit splittings at the band edges", "method": {"name": "r²SCAN with spin–orbit coupling", "program": "dft", "known_error": "In our tests on 11 semiconductors with no atom heavier than tellurium, r²SCAN's split-off energies were typically 5% under the measured ones (in Carrier and Wei, arXiv:cond-mat/0403409), while its gaps are usually too narrow, and its spin splittings have had only one test against measurement (Sakano et al., arXiv:1205.3005)."}, "notes": ["The bands, and so the gap, were made self-consistent with spin–orbit coupling, with no atom moved.", "The crystal has an inversion, which with time reversal keeps every level twofold, so no band's spins are split.", "Coordinates of k are in the reciprocal axes of the conventional cell.", "The remaining notes are on the crystal's structure and ground state.", "The gap in r²SCAN is typically 20 to 30% too narrow, by our tests."], "values": {"r²SCAN_gap_without_the_coupling_eV": 2.28, "r²SCAN_gap_with_the_coupling_eV": 2.27, "valence_top_at": "Γ", "conduction_bottom_at": "zone-boundary point k = (0.5, 0, 0)", "valence_spin_splitting_meV": 0, "valence_spin_splitting_coefficient_α_eV_Å": 0, "conduction_spin_splitting_meV": 0, "conduction_spin_splitting_coefficient_α_eV_Å": 0}, "structure": {"cell": {"a": 7.361, "b": 12.427, "c": 7.683, "beta": 101.62}, "sites": [["Y", "4e", 0.1547, 0.171, 0.1404], ["Y", "4e", 0.2373, 0.5906, 0.039], ["Ge", "4e", 0.345, 0.6154, 0.5883], ["S", "4e", 0.1345, 0.1192, 0.5055], ["S", "4e", 0.1354, 0.7106, 0.6985], ["S", "4e", 0.162, 0.528, 0.3717], ["S", "4e", 0.4161, 0.0137, 0.2845], ["S", "4e", 0.4465, 0.2337, 0.9525]], "relaxed_in": "r²SCAN", "starting_structure": "a guess, made by putting other elements into another crystal's structure, and relaxing or resizing it with learned potentials"}, "ground_state": {"method": "r²SCAN", "program": "dft", "energy_above_hull_meV_per_atom": 45, "magnetic_order": "none"}, "notes_on_the_results": {"notes": ["Without the coupling, neither edge is a threefold level that lies clear of the other bands, so no split-off energy is given."]}, "run_times": {"this_property": ["r²SCAN+SOC single point with band energies (32 atoms, 12 k-points, with a search for the band edges over many further k-points): 36 s on 16 vCPUs (AMD EPYC)."]}}